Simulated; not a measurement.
{"formula": "RhPd14Zn", "space_group": "Amm2", "property": "electric field gradients and quadrupole couplings", "method": {"name": "r²SCAN", "program": "our DFT code", "known_error": "In our tests on 74 crystals, none a known magnet or with a U, 83 quadrupole couplings lay typically 10% from the measured ones, but small ones can be far off, and in four salts with nearly degenerate d orbitals Fe's Mössbauer splittings were mostly 1.6 to 3 times too large."}, "notes": ["The gradients are for atoms at rest. Vzz is the tensor's principal value of largest size. A coupling is the size of eQVzz/h, for the isotope's tabulated quadrupole moment Q (Stone, IAEA, INDC(NDS)-0833, 2021). A site's number counts its element's sites in the structure's order.", "The gradients are those of the magnetic state, whose order, uneven filling of the orbitals or slight distortion can give a site a gradient or an asymmetry that the structure's symmetry forbids. Where it makes a site's atoms differ, the largest is given. An NQR line leaves out the hyperfine field of that order, which would split it.", "The remaining notes are on the crystal's structure and ground state.", "r²SCAN can give a metal moments that are too large, or that the real one lacks, and can choose the wrong order."], "caution": "Some of these results are doubtful; see the notes after them.", "values": {"sites": {"Rh": {"Vzz_1e21_V_per_m2": -4.31, "asymmetry": 0.73}, "Pd1": {"Vzz_1e21_V_per_m2": -0.68, "asymmetry": 0.97, "isotope": "105Pd", "quadrupole_coupling_size_MHz": 10.8, "highest_NQR_line_MHz": 2.87}, "Pd2": {"Vzz_1e21_V_per_m2": -1.62, "asymmetry": 0.38, "isotope": "105Pd", "quadrupole_coupling_size_MHz": 25.8, "highest_NQR_line_MHz": 7.54}, "Pd3": {"Vzz_1e21_V_per_m2": 0.58, "asymmetry": 0.62, "isotope": "105Pd", "quadrupole_coupling_size_MHz": 9.19, "highest_NQR_line_MHz": 2.59}, "Pd4": {"Vzz_1e21_V_per_m2": 1.21, "asymmetry": 0.12, "isotope": "105Pd", "quadrupole_coupling_size_MHz": 19.2, "highest_NQR_line_MHz": 5.76}, "Pd5": {"Vzz_1e21_V_per_m2": 1.43, "asymmetry": 0.46, "isotope": "105Pd", "quadrupole_coupling_size_MHz": 22.9, "highest_NQR_line_MHz": 6.61}, "Pd6": {"Vzz_1e21_V_per_m2": 0.84, "asymmetry": 0.95, "isotope": "105Pd", "quadrupole_coupling_size_MHz": 13.3, "highest_NQR_line_MHz": 3.55}, "Pd7": {"Vzz_1e21_V_per_m2": 1.24, "asymmetry": 0.43, "isotope": "105Pd", "quadrupole_coupling_size_MHz": 19.8, "highest_NQR_line_MHz": 5.76}, "Zn": {"Vzz_1e21_V_per_m2": 0.82, "asymmetry": 0.02, "Vzz_axis": "along c", "isotope": "67Zn", "quadrupole_coupling_size_MHz": 2.42, "highest_NQR_line_MHz": 0.726}}}, "structure": {"cell": {"a": 9.031, "b": 5.507, "c": 9.537}, "sites": [["Rh", "2a", 0, 0, 0], ["Pd", "2b", 0.5, 0, 0.1664], ["Pd", "2b", 0.5, 0, 0.6667], ["Pd", "4c", 0.2478, 0, 0.3354], ["Pd", "4c", 0.2487, 0, 0.835], ["Pd", "4d", 0, 0.2493, 0.753], ["Pd", "4e", 0.5, 0.2494, 0.4169], ["Pd", "8f", 0.2439, 0.2492, 0.583], ["Zn", "2a", 0, 0, 0.501]], "relaxed_in": "r²SCAN", "starting_structure": "a calculated one from the Alexandria database"}, "ground_state": {"method": "r²SCAN", "program": "our DFT code", "energy_above_hull_meV_per_atom": 35, "magnetic_order": "ferromagnetic"}, "notes_on_the_results": {"notes": ["The gradient at Pd1, Pd2, Pd3, Pd4, Pd5, Pd6 and Pd7 is what is left of large parts that cancel. In our repeats of gradients over 0.3 × 10²¹ V/m² that passed our other checks, our DFT code's and VASP's sizes differed by over a quarter at 3 of 36 sites of Pd and 12 of 55 of Pt.", "At Rh, Pd1, Pd2, Pd3, Pd4, Pd5, Pd6 and Pd7, a coarser mesh of k-points may change the gradient by up to a quarter, or by 0.04 × 10²¹ V/m² where it is small.", "Where the asymmetry is near 1, Vzz's sign and axis say little.", "The remaining notes are on the crystal's structure and ground state.", "The ground state leaves out spin–orbit coupling, which is strong on Rh, and can change or remove the moments, and with them the order and any gap."]}, "run_times": {"this_property": ["Our DFT code, r²SCAN single point with electric field gradients, 2 runs (16 atoms, spin-polarised): 2.9 min (360 k-points) and 5.7 min (864 k-points) on 16 vCPUs (Intel Xeon)."]}}